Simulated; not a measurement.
{"formula": "LaNpF6", "space_group": "Amm2", "property": "Bader charges", "method": {"name": "r²SCAN+U (U = 1 eV on Np), with Bader's analysis of the density", "program": "our DFT code", "known_error": "In our tests on over 100 crystals, our DFT code's and VASP's mean charges of an element differed by 0.01 e in the median, and by about 0.3 e at most, in perchlorates, where our DFT code's match a calculation with all the electrons."}, "notes": ["A Bader charge is not an oxidation state: in a salt it's usually smaller, and in an alloy it also counts how the atoms share the space.", "Our own script averages the atoms' charges, and gives any maximum of the density on a bond between two like atoms of a non-metal or metalloid to those atoms.", "The values leave out spin–orbit coupling.", "The remaining notes are on the crystal's structure and ground state.", "The ground state's moments on neptunium are the spins alone, without the orbital moments that spin–orbit coupling brings. The real moments on neptunium, and their order, may be quite different, or they may vanish.", "An order of f orbitals can distort a crystal far more here than it really does.", "With spin–orbit coupling a gap in r²SCAN+U is usually too narrow, so it needn't be nearer the real one than the gap without.", "r²SCAN+U can choose the wrong magnetic order, or give one to a crystal that really has none."], "caution": "The crystal's structure or ground state is in some doubt; see the notes after the results.", "values": {"mean_charges_e": {"La": 2.41, "Np": 2.41, "F": -0.8}, "mean_basin_volumes_Å3": {"La": 16.8, "Np": 17.3, "F": 12.4}}, "structure": {"cell": {"a": 7.308, "b": 4.106, "c": 7.242}, "sites": [["La", "2a", 0, 0, 0], ["Np", "2b", 0.5, 0, 0.3468], ["F", "2a", 0, 0, 0.6691], ["F", "2b", 0.5, 0, 0.6765], ["F", "4c", 0.1713, 0, 0.3379], ["F", "4c", 0.3314, 0, 0.006]], "relaxed_in": "r²SCAN+U (U = 1 eV on Np)", "starting_structure": "a calculated one, made by putting other elements into a structure from the Materials Project or the Crystallography Open Database and relaxing it with the learned potential PET-OMat"}, "ground_state": {"method": "r²SCAN+U", "program": "our DFT code", "energy_above_hull_meV_per_atom": 47, "magnetic_order": "ferromagnetic", "kind_of_order_is_decided_in_this_method": false}, "notes_on_the_results": {"notes": ["The remaining notes are on the crystal's structure and ground state.", "The magnetic order is undecided, since the lowest states are too close to rank with confidence."]}, "run_times": {"this_property": ["Our DFT code, r²SCAN+U single point with Bader charges (8 atoms, 384 k-points, spin-polarised): 92 s on 4 vCPUs (Intel Xeon)."]}}